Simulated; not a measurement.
{"formula": "Ca2ZnBiSb", "space_group": "Cmc2_1", "property": "relaxed structure and formation energy", "method": {"name": "r²SCAN+rVV10", "program": "our DFT code", "known_error": "On compounds with a large volume per atom in our tests, it missed measured formation enthalpies by 0.06 eV per atom and volumes by 1.7% on average. Its competing phases and elements may have used one too. Put on one zero, their energies agreed within 0.13 meV per atom in nine of ten, but about one magnetic run in fifty ended in another state."}, "notes": ["A learned potential took the relaxation's first steps, and DFT finished it. No distortion of lower symmetry was looked for, except any that an order of spins or orbitals brings, so the crystal may be unstable against one.", "The values with spin–orbit coupling rest on a further run, with no atom moved. All the others leave it out. In our tests on six compounds, our DFT code and VASP differed by 0.01 eV per atom on average in the coupling's effect on the formation energy.", "The hull is built from a list of measured and predicted phases of these elements, in the same method. Most of those were relaxed by a learned potential and then loosely by DFT, which in a few left the potential's cell as it was.", "Without spin–orbit coupling, which lowers free atoms of Tl, Pb, Bi and Po, the cohesive energy is too high.", "A label such as Ca1 counts that element's sites, in the structure's order.", "Our list of phases has no other structure of this formula, so none was compared.", "Without spin–orbit coupling, the gap in r²SCAN+rVV10 of a compound of Pb, Bi or Po can be far wider than the real one, as it is in PbTe and Bi₂Te₃.", "With spin–orbit coupling a gap in r²SCAN+rVV10 is usually too narrow, so it needn't be nearer the real one than the gap without."], "caution": "Some of these results are doubtful; see the notes after them.", "structure": {"cell": {"a": 4.579, "b": 17.199, "c": 7.186}, "sites": [["Ca", "4a", 0, 0.0167, 0], ["Ca", "4a", 0, 0.1993, 0.2861], ["Zn", "4a", 0, 0.4101, 0.16], ["Bi", "4a", 0, 0.1705, 0.7607], ["Sb", "4a", 0, 0.4324, 0.779]], "relaxed_in": "r²SCAN+rVV10", "before_relaxation": {"source": "a calculated one from the Open Quantum Materials Database", "space_group": "Cmc2_1", "cell": {"a": 4.625, "b": 17.359, "c": 7.253}, "sites": [["Ca", "4a", 0, 0.0162, 0], ["Ca", "4a", 0, 0.1981, 0.294], ["Zn", "4a", 0, 0.4089, 0.1596], ["Bi", "4a", 0, 0.1714, 0.7657], ["Sb", "4a", 0, 0.4321, 0.7774]]}}, "values": {"formation_energy_eV_per_atom": -0.876, "energy_above_hull_meV_per_atom": 0, "cohesive_energy_eV_per_atom": 3.17, "band_gap_eV": 0.3, "gap_is_direct": false, "least_direct_gap_eV": 0.44, "density_g_per_cm3": 5.59, "volume_Å3_per_atom": 28.29, "magnetic_order": "none", "formation_energy_with_spin_orbit_eV_per_atom": -0.864, "band_gap_with_spin_orbit_eV": 0.0, "dimensions_of_bonding": 3, "is_polar": true, "nearest_neighbours_Å": {"Zn–Sb": 2.76, "Zn–Bi": 2.77, "Ca–Sb": 3.14, "Ca–Bi": 3.16}, "neighbours": {"Ca1": "4 Sb (2 at 3.14 and 2 at 3.17 Å), 4 Zn (2 at 3.15 and 2 at 3.58 Å), 1 Bi at 3.16 Å and 3 Ca (2 at 3.64 and 1 at 3.75 Å) [1 more Bi at 3.72 Å]", "Ca2": "4 Bi (2 at 3.21, 1 at 3.45 and 1 at 3.81 Å), 2 Sb at 3.22 Å, 1 Zn at 3.74 Å and 1 Ca at 3.75 Å", "Zn": "2 Sb at 2.76 and 2.84 Å, 2 Bi at 2.77 Å and 5 Ca (2 at 3.15, 2 at 3.58 and 1 at 3.74 Å)", "Bi": "2 Zn at 2.77 Å (111° apart) and 6 Ca at 3.16 to 3.81 Å", "Sb": "2 Zn at 2.76 and 2.84 Å (115° apart) and 6 Ca (2 at 3.14, 2 at 3.17 and 2 at 3.22 Å)"}, "lowest_mixture_of_other_formulas": [{"formula": "Ca2ZnSb2", "space_group": "Pnma", "share_of_atoms": 0.5, "formation_energy_eV_per_atom": -0.956, "structure_is_by_analogy": true}, {"formula": "Ca9Zn4Bi9", "space_group": "Pbam", "share_of_atoms": 0.487, "formation_energy_eV_per_atom": -0.812, "structure_is_from": "the Materials Project"}, {"formula": "Ca4Zn51", "space_group": "R-3", "share_of_atoms": 0.012, "formation_energy_eV_per_atom": -0.193, "structure_is_from": "the Materials Project"}, {"formula": "Bi", "share_of_atoms": 0.001}], "energy_above_that_mixture_meV_per_atom": -1}, "notes_on_the_results": {"notes": ["With a gap as narrow as this crystal's, r²SCAN+rVV10 can put the wrong valley lowest, as it does in Ge.", "The formation energy is relative to fcc Ca, hcp Zn, rhombohedral Bi and rhombohedral Sb.", "No moments survive from a start with parallel spins.", "The band gap is indirect, from a point near k = (0, 0.1, 0) to the zone-boundary point k = (0, 1, 0). The least direct gap lies at Γ. Here k is in the reciprocal axes of the conventional cell.", "With spin–orbit coupling it has no gap, as the valence and conduction bands overlap by at least 0.03 eV."]}, "run_times": {"relaxation_and_ground_state": ["The learned potential PET-MAD, first guess at the structure, which DFT may not use (10 atoms): 16 s on 4 vCPUs (AMD EPYC).", "Our DFT code, r²SCAN+rVV10 single point, 6 runs (10 atoms): from 12 s (48 k-points, light settings) to 36 s (192 k-points) on 4 vCPUs (AMD EPYC), summing to 2.2 min.", "Our DFT code, r²SCAN+rVV10 relaxation (10 atoms, 80 k-points, 6 steps): 15 s on 16 vCPUs (AMD EPYC).", "Our DFT code, r²SCAN+rVV10 single point with band energies (10 atoms, 120 k-points, bands at 83 k-points): 21 s on 16 vCPUs (AMD EPYC).", "Our DFT code, r²SCAN+rVV10 single point with band energies, 3 runs (10 atoms, 120 k-points): from 24 s (bands at 11 k-points) to 25 s (bands at 8 k-points) on 4 vCPUs (AMD EPYC), summing to 74 s.", "Our DFT code, r²SCAN+rVV10+SOC single point with band energies (10 atoms, 48 k-points, bands at 11 k-points): 22 s on 16 vCPUs (AMD EPYC).", "Together these used 30 vCPU-minutes."]}}